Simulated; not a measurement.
{"material": "amorphous SiO₂/largely crystalline HfO₂ with an oxide layer of 50% Ag and 50% Mg", "family": "dipole layers between amorphous silica and largely crystalline hafnia", "design": {"dopant": "Mg", "codopant": "Ag", "share": 50}, "added_cations_1e14_per_cm2": {"Ag": 3.63, "Mg": 3.63}, "method": "Learned potentials made this structure. NEP89 quenched the two films, and PET-MAD relaxed them, and then, with every mass set to 25 u, melted the middle of the stack at 5000 K, held it at 3200 K for 4.5 ps, cooled it to 1400 K in 9 ps and then to 100 K, and relaxed it. r²SCAN at 500 eV (PAW, Γ point, dipole correction) then relaxed it for up to 12 steps, towards 0.12 eV/Å. Atoms tagged 0 stayed where the potentials put them, and those tagged 2 moved as one body. The undoped stacks' and crystalline oxides' values were calculated beforehand in the DFT code, with the same PAW files. A threshold shift is the vacuum step of a blank, which is the same stack with a layer of HfO₂, less this stack's.", "check_against_measurements": "This method missed its check: for six elements, differences between mean shifts were 0.32 V off, where 0.25 was allowed and predicting no change gives 0.44. That supports a large change's direction, and not its size. The other quantities are unchecked. No measured shift was compared for Ag.", "limits": "There is no silicon channel, gate metal or fixed charge, and the layer was put at the interface by hand. The potentials have no explicit long-range electrostatics. PET-MAD's energies favour large dipoles more than r²SCAN's do, so it probably exaggerates differences between layers. The slab's free faces can set its gap. The melt's height is fixed by an assumed volume for each oxide, which the added thickness mostly repeats.", "note": "This is one small glass. Its step scatters from glass to glass by 0.6 to 1.2 V, depending on the layer, so only the mean of many is a prediction. A state's shares are as the DFT code divides it among the atoms, and another division would give other shares.", "zero_of_the_shifts": "The blank only adds HfO₂ to HfO₂, which should shift nothing, yet its vacuum step lies 0.26 ± 0.05 V from that of the stack with no layer, for an unknown cause. So the zero of these shifts is unsure by about that much, and those from the blank were mostly more negative than the measured ones.", "threshold_shift_of_all_cells_V": {"mean": -0.776, "standard_error": 0.081, "cells": 123, "mean_from_the_stack_with_no_layer": -0.506}, "r2SCAN": {"vacuum_step_hafnia_less_silica_eV": -0.872, "slab_gap_eV": 2.095, "highest_filled_state_shares": {"O": 0.51, "Si": 0.0, "Hf": 0.02, "Mg": 0.01, "Ag": 0.46}, "lowest_empty_state_shares": {"O": 0.35, "Si": 0.02, "Hf": 0.02, "Mg": 0.02, "Ag": 0.58}, "threshold_shift_V": -1.127, "largest_force_left_eV_per_angstrom": 0.11, "dopants": {"Ag": {"effective_coordination_number": 3.12, "oxygen_bond_angstrom": 2.327, "share_of_its_oxygens_on_Si": 0.58, "share_of_its_oxygens_on_Hf": 0.42}, "Mg": {"effective_coordination_number": 4.03, "oxygen_bond_angstrom": 2.04, "share_of_its_oxygens_on_Si": 0.57, "share_of_its_oxygens_on_Hf": 0.43}}, "Si_O_Si_bridges": 43, "oxygens_on_one_Si": 11, "O_O_bonds": 0}, "HSE06_on_that_structure": {"vacuum_step_hafnia_less_silica_eV": -0.96, "slab_gap_eV": 3.161}, "structure_from_the_learned_potentials": {"cell_angstrom": [10.5, 10.5, 28.0], "elements": "O O O O Si O O Si O O O Si O O Si O O Si O O O O O O O O O O Si O Si O Si O O Si O Si O O O O Si O Si O O Si O O Si Si Si O O Si O O O O O Si Si O Si Si O Si Si Si O O O O O O O O O O O Hf Hf O Hf Hf O O O O O O O O O O O O O Hf O Hf O Hf O O O Hf O O O O Hf O O O O O Hf O Hf O Hf Hf Hf Hf Hf Hf Hf Hf O O O Hf Hf O O Hf O O O Hf O Hf O Mg O O Ag Ag Mg Ag Mg Mg Ag O O O", "tags": "10111101010011110011001101001001100010001001010101010111000000010100100111211111222121211122212122222212121112221111221211211111212212222222111211111111111111", "positions_angstrom": [[1.132, 2.03, 9.743], [8.316, 8.392, 5.383], [3.461, 3.544, 11.51], [0.908, 9.515, 12.368], [10.392, 2.577, 10.652], [6.998, 3.524, 14.063], [6.318, 6.711, 5.205], [3.899, 1.995, 11.717], [1.421, 1.264, 5.459], [6.772, 0.772, 10.033], [6.534, 1.057, 5.884], [5.37, 5.598, 5.896], [5.058, 9.303, 10.262], [4.05, 5.131, 9.654], [9.245, 7.597, 10.665], [0.404, 3.24, 12.02], [9.181, 1.003, 5.525], [1.27, 0.757, 8.756], [7.782, 0.053, 12.415], [9.429, 1.225, 10.778], [0.269, 9.429, 5.66], [5.67, 9.144, 5.692], [8.899, 7.775, 12.237], [3.521, 7.57, 8.932], [2.613, 5.385, 7.5], [5.75, 4.593, 11.924], [7.86, 4.992, 8.061], [8.038, 2.604, 7.242], [4.271, 5.091, 11.321], [3.978, 0.631, 5.66], [2.709, 4.539, 6.116], [8.992, 6.12, 10.059], [4.122, 7.994, 10.372], [3.137, 3.019, 6.413], [5.168, 0.045, 7.957], [8.206, 8.943, 8.284], [1.456, 9.952, 9.673], [0.126, 0.5, 6.042], [1.202, 4.577, 5.523], [2.591, 0.856, 7.829], [2.754, 1.445, 12.71], [9.595, 8.329, 7.705], [6.825, 8.054, 5.966], [4.953, 6.844, 11.146], [2.78, 1.459, 6.328], [4.194, 1.228, 10.298], [8.992, 4.563, 5.721], [0.334, 0.128, 15.948], [10.44, 6.802, 5.731], [7.581, 2.69, 11.658], [10.389, 5.257, 6.204], [1.335, 8.967, 10.929], [3.793, 6.082, 8.34], [0.329, 7.805, 10.449], [9.534, 3.638, 9.768], [7.855, 1.141, 11.224], [3.939, 5.173, 5.228], [8.042, 10.459, 7.718], [7.034, 8.044, 7.595], [0.086, 0.824, 7.655], [4.993, 6.322, 7.297], [9.786, 8.22, 6.09], [7.77, 4.099, 6.711], [8.326, 8.723, 9.874], [9.235, 4.966, 8.93], [5.3, 0.27, 9.569], [6.305, 4.276, 6.053], [5.329, 0.082, 6.334], [6.399, 3.258, 12.602], [7.97, 1.132, 6.606], [10.423, 5.112, 7.838], [2.779, 8.256, 11.281], [7.457, 1.775, 16.8], [9.786, 3.681, 18.962], [5.654, 7.113, 22.741], [10.122, 6.177, 16.849], [4.41, 3.542, 19.11], [7.204, 6.625, 18.527], [4.513, 0.093, 19.076], [4.27, 8.808, 17.186], [8.416, 1.861, 20.979], [1.696, 8.858, 22.367], [4.282, 0.11, 21.268], [2.385, 3.768, 15.18], [9.53, 3.611, 21.268], [5.817, 5.223, 18.692], [5.694, 5.356, 20.785], [10.347, 0.097, 14.437], [4.63, 5.23, 17.06], [2.093, 2.15, 17.98], [8.095, 7.107, 22.793], [2.844, 0.109, 22.792], [3.167, 5.36, 20.98], [9.881, 0.131, 19.078], [0.403, 7.111, 22.739], [6.969, 9.193, 16.9], [5.654, 3.609, 22.743], [0.446, 8.857, 20.782], [2.844, 3.609, 22.795], [1.695, 5.359, 22.367], [8.095, 0.108, 22.792], [6.948, 8.858, 22.369], [2.846, 6.812, 15.447], [1.696, 1.857, 22.368], [9.628, 7.166, 19.202], [0.444, 5.36, 20.781], [1.946, 0.081, 15.938], [0.208, 8.646, 18.649], [4.605, 7.082, 19.097], [3.167, 1.86, 20.979], [8.418, 8.858, 20.978], [8.415, 5.36, 20.977], [8.885, 5.488, 18.192], [6.998, 3.626, 18.886], [3.283, 5.683, 12.532], [2.067, 5.189, 17.426], [8.095, 3.61, 22.795], [5.694, 1.851, 20.785], [3.316, 6.908, 17.41], [0.444, 1.85, 20.783], [3.316, 3.57, 17.027], [7.766, 4.751, 16.676], [6.947, 1.857, 22.369], [5.726, 8.944, 18.596], [2.657, 7.247, 13.543], [0.938, 5.334, 15.633], [0.301, 2.03, 18.657], [8.264, 0.087, 17.424], [4.281, 3.61, 21.272], [5.877, 1.981, 18.625], [2.844, 7.109, 22.793], [5.695, 8.857, 20.785], [0.847, 6.494, 13.911], [9.532, 0.11, 21.266], [6.947, 5.359, 22.37], [3.167, 8.859, 20.978], [0.404, 3.611, 22.737], [4.282, 7.111, 21.268], [5.654, 0.11, 22.741], [0.403, 0.109, 22.739], [1.944, 8.06, 18.272], [8.229, 3.289, 15.59], [7.06, 0.194, 18.97], [9.532, 7.11, 21.266], [10.031, 3.951, 15.12], [2.094, 10.45, 13.784], [10.104, 1.387, 16.783], [10.072, 9.404, 16.814], [5.661, 9.866, 12.804], [6.802, 7.23, 12.18], [2.046, 3.346, 13.148], [5.35, 8.946, 15.251], [3.404, 0.311, 17.346], [9.48, 9.651, 12.974], [9.97, 5.226, 12.626], [5.293, 2.038, 12.593], [3.643, 9.047, 13.762], [4.609, 1.941, 17.009]]}, "structure_after_r2SCAN": {"cell_angstrom": [10.5, 10.5, 28.0], "elements": "O O O O Si O O Si O O O Si O O Si O O Si O O O O O O O O O O Si O Si O Si O O Si O Si O O O O Si O Si O O Si O O Si Si Si O O Si O O O O O Si Si O Si Si O Si Si Si O O O O O O O O O O O Hf Hf O Hf Hf O O O O O O O O O O O O O Hf O Hf O Hf O O O Hf O O O O Hf O O O O O Hf O Hf O Hf Hf Hf Hf Hf Hf Hf Hf O O O Hf Hf O O Hf O O O Hf O Hf O Mg O O Ag Ag Mg Ag Mg Mg Ag O O O", "tags": "10111101010011110011001101001001100010001001010101010111000000010100100111211111222121211122212122222212121112221111221211211111212212222222111211111111111111", "positions_angstrom": [[1.113, 2.019, 9.747], [8.316, 8.392, 5.383], [3.388, 3.669, 11.472], [0.867, 9.409, 12.39], [10.345, 2.568, 10.621], [6.975, 3.494, 13.906], [6.318, 6.711, 5.205], [3.793, 2.107, 11.629], [1.421, 1.264, 5.459], [6.718, 0.809, 9.939], [6.534, 1.057, 5.884], [5.37, 5.598, 5.896], [4.925, 9.401, 10.266], [4.056, 5.164, 9.644], [9.139, 7.574, 10.677], [0.309, 3.275, 11.967], [9.181, 1.003, 5.525], [1.27, 0.757, 8.756], [7.613, 0.11, 12.322], [9.371, 1.215, 10.755], [0.269, 9.429, 5.66], [5.67, 9.144, 5.692], [8.764, 7.814, 12.221], [3.506, 7.594, 8.866], [2.613, 5.385, 7.5], [5.706, 4.677, 11.885], [7.86, 4.992, 8.061], [8.038, 2.604, 7.242], [4.24, 5.201, 11.309], [3.978, 0.631, 5.66], [2.709, 4.539, 6.116], [8.944, 6.083, 10.086], [4.077, 8.04, 10.307], [3.137, 3.019, 6.413], [5.168, 0.045, 7.957], [8.206, 8.943, 8.284], [1.404, 9.957, 9.674], [0.126, 0.5, 6.042], [1.202, 4.577, 5.523], [2.591, 0.856, 7.829], [2.638, 1.553, 12.593], [9.595, 8.329, 7.705], [6.825, 8.054, 5.966], [4.931, 6.922, 11.085], [2.78, 1.459, 6.328], [4.131, 1.346, 10.211], [8.992, 4.563, 5.721], [-0.068, 0.465, 15.638], [10.44, 6.802, 5.731], [7.481, 2.749, 11.483], [10.389, 5.257, 6.204], [1.242, 8.946, 10.891], [3.793, 6.082, 8.34], [0.213, 7.82, 10.417], [9.499, 3.594, 9.694], [7.773, 1.184, 11.136], [3.939, 5.173, 5.228], [8.042, 10.459, 7.718], [7.034, 8.044, 7.595], [0.086, 0.824, 7.655], [4.993, 6.322, 7.297], [9.786, 8.22, 6.09], [7.77, 4.099, 6.711], [8.257, 8.711, 9.867], [9.235, 4.966, 8.93], [5.229, 0.336, 9.545], [6.305, 4.276, 6.053], [5.329, 0.082, 6.334], [6.328, 3.298, 12.471], [7.97, 1.132, 6.606], [10.423, 5.112, 7.838], [2.688, 8.227, 11.171], [7.036, 1.992, 16.622], [9.394, 4.006, 18.629], [5.216, 7.452, 22.441], [9.798, 6.55, 16.472], [3.989, 3.865, 18.811], [6.855, 6.844, 18.113], [4.068, 0.428, 18.788], [3.844, 9.141, 16.891], [7.978, 2.201, 20.678], [1.258, 9.198, 22.067], [3.845, 0.449, 20.968], [2.153, 4.064, 14.973], [9.092, 3.951, 20.968], [5.44, 5.536, 18.419], [5.257, 5.696, 20.485], [9.976, 0.422, 14.13], [4.251, 5.578, 16.785], [1.67, 2.441, 17.716], [7.658, 7.447, 22.493], [2.406, 0.448, 22.492], [2.73, 5.699, 20.679], [9.455, 0.464, 18.774], [-0.035, 7.451, 22.439], [6.6, 9.395, 16.69], [5.216, 3.948, 22.442], [0.008, 9.197, 20.482], [2.406, 3.948, 22.495], [1.258, 5.698, 22.067], [7.657, 0.448, 22.491], [6.51, 9.198, 22.068], [2.382, 7.15, 15.25], [1.259, 2.196, 22.067], [9.212, 7.517, 18.886], [0.007, 5.699, 20.481], [1.548, 0.4, 15.681], [-0.178, 8.973, 18.364], [4.231, 7.419, 18.812], [2.729, 2.2, 20.678], [7.98, 9.198, 20.678], [7.978, 5.7, 20.677], [8.574, 5.821, 17.811], [6.573, 3.921, 18.578], [3.249, 5.815, 12.498], [1.69, 5.487, 17.222], [7.657, 3.95, 22.495], [5.256, 2.19, 20.485], [2.9, 7.216, 17.175], [0.006, 2.19, 20.483], [2.972, 3.882, 16.836], [7.596, 4.896, 16.336], [6.509, 2.197, 22.069], [5.263, 9.279, 18.322], [2.403, 7.409, 13.291], [0.666, 5.618, 15.359], [-0.11, 2.351, 18.379], [7.849, 0.322, 17.203], [3.844, 3.95, 20.971], [5.493, 2.271, 18.331], [2.406, 7.448, 22.492], [5.257, 9.196, 20.485], [0.651, 6.509, 13.505], [9.095, 0.45, 20.966], [6.509, 5.698, 22.069], [2.729, 9.199, 20.678], [-0.034, 3.95, 22.437], [3.844, 7.45, 20.968], [5.216, 0.45, 22.441], [-0.035, 0.449, 22.439], [1.563, 8.38, 18.078], [8.155, 3.351, 15.449], [6.626, 0.455, 18.729], [9.095, 7.449, 20.966], [9.87, 4.15, 14.875], [2.0, 10.584, 13.675], [9.653, 1.749, 16.434], [9.7, 9.749, 16.521], [5.48, 10.061, 12.757], [6.608, 7.44, 12.423], [1.94, 3.546, 13.028], [5.168, 8.811, 15.041], [3.016, 0.618, 17.048], [9.312, 9.695, 12.831], [9.465, 5.087, 12.629], [5.196, 2.11, 12.489], [3.487, 9.173, 13.602], [4.218, 2.233, 16.727]]}, "run_times": ["melt and quench of 2 cells with the learned potential PET-MAD, 64 runs (158 atoms): 2,712 to 5,168 s each on 4 vCPUs (AMD EPYC, Intel Xeon).", "r²SCAN relaxation, 124 runs (158 atoms): 103 to 993 s each on 16 vCPUs (AMD EPYC, Intel Xeon).", "HSE06 single point, 3 runs (158 atoms): 887 to 1,082 s each on 16 vCPUs (Intel Xeon)."]}